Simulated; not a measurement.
{"formula": "Ta2Nb3W", "space_group": "Cmmm", "property": "plasma frequency and Fermi velocity", "method": {"name": "r²SCAN", "program": "The DFT code and BoltzTraP2 26.3.1", "known_error": "In our tests on 28 metals, its plasma frequencies missed the measured ones by 13% in the median and were mostly too high, most of all in the magnets Fe and FeSn, at 1.7 and 2.6 times the measured."}, "notes": ["BoltzTraP2 interpolated the bands from 16236 irreducible k-points. The sums over the Fermi surface are at 300 K, without spin–orbit coupling. The plasma frequency is Drude's, unscreened. All electrons are taken to have one mean free path λ, which isn't calculated. Correlations that make electrons heavier are left out."], "structure": {"cell": {"a": 4.628, "b": 13.885, "c": 6.58}, "sites": [["Ta", "2a", 0, 0, 0], ["Ta", "2d", 0, 0, 0.5], ["Ta", "4i", 0, 0.3337, 0], ["Nb", "4l", 0, 0.5, 0.2549], ["Nb", "8n", 0, 0.169, 0.2567], ["W", "4j", 0, 0.334, 0.5]], "relaxed_in": "r²SCAN", "starting_structure": "a calculated one from the Alexandria database"}, "values": {"plasma_frequency_eV": 7.11, "rms_fermi_velocity_1e5_m_per_s": 5.51, "resistivity_times_mean_free_path_1e-16_ohm_m2": 5.76, "lowest_plasma_frequency_eV": 6.69, "highest_plasma_frequency_eV": 7.82, "resistivity_times_mean_free_path_along_best_axis_1e-16_ohm_m2": 4.81, "resistivity_times_mean_free_path_along_worst_axis_1e-16_ohm_m2": 6.41}, "ground_state": {"method": "r²SCAN", "program": "dft", "energy_above_hull_meV_per_atom": 34, "magnetic_order": "none"}, "notes_on_the_results": {"notes": ["The plasma frequency is 7.82 eV along c, 6.76 along b and 6.69 along a, with a root mean square of 7.11. On their own k-mesh, these sums have 1.12 states per eV and atom at the Fermi level.", "The resistivity times λ is 4.81 × 10⁻¹⁶ Ω m² along c, 6.36 along b and 6.41 along a, with a harmonic mean of 5.76."]}, "run_times": {"this_property": ["r²SCAN single point with band energies, 35 runs (12 atoms, 192 k-points): from 13 s (bands at 72 k-points) to 48 s (bands at 1,082 k-points) on 16 vCPUs (AMD EPYC), summing to 19 min.", "BoltzTraP2, band interpolation and Boltzmann transport, 5 runs (12 atoms, 14 bands): from 9 s (72 irreducible k-points) to 79 s (2,940 irreducible k-points) on 4 vCPUs (AMD EPYC), summing to 2.2 min.", "BoltzTraP2, band interpolation and Boltzmann transport, 2 runs (12 atoms, 14 bands): 3.7 min (7,756 irreducible k-points) and 16 min (16,236 irreducible k-points) on 32 vCPUs (Intel Xeon).", "Together these used 16 vCPU-hours."]}}